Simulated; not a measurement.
{"formula": "BiWO2", "space_group": "R-3m", "property": "orbital make-up of the electronic states", "method": {"name": "r²SCAN+U (U = 3 eV on W), with Löwdin's projections of the states", "program": "our DFT code", "known_error": "In our tests on eleven compounds of Cr to Ni, VASP's U, which acts on other orbitals than our DFT code's, gave the d states 1 to 9 points more of the valence edge, in one made the lowest empty state another band's, and moved the d states' centre up by up to 0.4 eV and the anion's p down by up to 0.6 in the five where those were compared, while another choice of orbitals often changes a share by 10 to 60% of itself."}, "notes": ["Our DFT code projects the states on free atoms' orbitals, made orthogonal by Löwdin's method, and our own script averages over energy, so counts and shares are approximate.", "A shell's centre is the mean energy of the middle 80% of its filled states, over all its element's atoms, and its marks are the means around their 10% and 90% points. Its count includes its share of the bonds, so a formally empty shell has one too.", "What a shell has below the lowest energy that is counted, as in the 2s bands of N, O and F, is left out, so its count can be short.", "Energies are from the Fermi level, and states are counted down to −12 eV, or −17 for Bi 6s. A shell may have gaps between its marks, so its centre is a mean and needn't be a level. Weight in a distant band can pull a mark far out, and the centre too.", "The U lowers the filled states of the shell that it acts on and raises the empty ones, so these figures depend on its size.", "Densities of states are of both spins, and are converged to about 5%, except beside narrow peaks and in dips. Those at the Fermi level are averaged over about 0.1 eV, so beside a steep edge they take in its tail.", "The rest of the states lies in shells that aren't named, such as most elements' outer s, or in no orbital, as between the atoms. Most metals' empty p shells aren't projected on, so their neighbours' counts and shares take in part of that weight.", "These states are calculated without spin–orbit coupling, which would split Bi 6p and W 5d.", "The remaining notes are on the crystal's structure and ground state.", "The magnetic orders were compared without spin–orbit coupling, which is strong on W, and can change which is lowest.", "r²SCAN+U can choose the wrong magnetic order, or give one to a crystal that really has none."], "caution": "The crystal's structure or ground state is in some doubt; see the notes after the results.", "values": {"filled_shells": {"Bi 6s": {"electrons_per_atom": 1.9, "centre_eV": -10.94, "lower_mark_eV": -13.0, "upper_mark_eV": -4.5}, "Bi 6p": {"electrons_per_atom": 2.4, "centre_eV": -3.52, "lower_mark_eV": -7.2, "upper_mark_eV": -0.7}, "W 5d": {"electrons_per_atom": 3.9, "centre_eV": -3.41, "lower_mark_eV": -7.1, "upper_mark_eV": -1.0}, "O 2p": {"electrons_per_atom": 5.0, "centre_eV": -5.3, "lower_mark_eV": -7.2, "upper_mark_eV": -2.8}}, "states_at_the_fermi_level_per_eV_per_atom": 0.13, "mean_states_per_eV_per_atom_in_ranges_from_the_fermi_level": {"−1.5 to 0 eV": 0.43, "−0.3 to 0 eV": 0.13, "0 to 0.3 eV": 0.15, "0 to 1.5 eV": 0.2}, "shares_at_the_fermi_level_percent": {"Bi 6p": 75, "W 5d": 7, "O 2p": 6, "Bi 6s": 5, "the rest": 7}, "states_at_the_fermi_level_per_eV_per_atom_of_its_element": {"Bi 6s": 0.026, "Bi 6p": 0.38, "W 5d": 0.033, "O 2p": 0.015}}, "structure": {"cell": {"a": 3.384, "c": 19.896}, "sites": [["Bi", "3a", 0, 0, 0], ["W", "3b", 0, 0, 0.5], ["O", "6c", 0, 0, 0.1203]], "relaxed_in": "r²SCAN+U (U = 3 eV on W)", "starting_structure": "a calculated one from the Alexandria database"}, "ground_state": {"method": "r²SCAN+U", "program": "our DFT code", "energy_above_hull_meV_per_atom": 305, "magnetic_order": "antiferromagnetic", "kind_of_order_is_decided_in_this_method": false}, "notes_on_the_results": {"notes": ["Within 1.5 eV of the Fermi level the density of states, per eV and atom and averaged over about 0.1 eV, is highest (0.92) at −1.35 eV. It stays above half of that from −1.93 to −0.83 eV, which reaches beyond those 1.5 eV. Within 1.5 eV of the Fermi level it is lowest (0.12) at −0.30 eV.", "The remaining notes are on the crystal's structure and ground state.", "The magnetic order is undecided, since the lowest states are too close to rank with confidence.", "In its magnetic order, a distortion strains the crystal by up to 0.5% and shifts atoms by up to 0.02 Å, which is averaged out in the structure that is given.", "The electrons with a U may settle in several states, and this is the lowest that a search found in this cell.", "The crystal comes out as a metal with its U, which suits insulators: a U favours moments, and an order of charges or orbitals that would open a gap can be missed.", "Spin–orbit coupling takes the ground state's density of states at the Fermi level from 0.13 to 0.17 per eV per atom.", "A U works against bonds between atoms of Mo or W, and favours moments in their place: in our tests with r²SCAN, it removed the pairs of MoO₂'s measured structure, and took the real La₂Mo₂O₇ from 9 to 67 meV per atom above the hull. Here such atoms have moments and lie near enough to bond, so those moments, the structure and any gap may be false, and the crystal may seem more stable than it is."]}, "run_times": {"this_property": ["Our DFT code, r²SCAN+U single point with density of states (16 atoms, 264 k-points, 1,140-point k-mesh for the density of states, spin-polarised): 88 s on 16 vCPUs (AMD EPYC)."]}}